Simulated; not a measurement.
{"formula": "CaFe2Al9", "space_group": "P6/mmm", "property": "plasma frequency and Fermi velocity", "method": {"name": "r²SCAN", "program": "The DFT code and BoltzTraP2 26.3.1", "known_error": "In our tests on 28 metals, its plasma frequencies missed the measured ones by 13% in the median and were mostly too high, most of all in the magnets Fe and FeSn, at 1.7 and 2.6 times the measured."}, "notes": ["BoltzTraP2 interpolated the bands from 247 irreducible k-points. The sums over the Fermi surface are at 300 K, without spin–orbit coupling. The plasma frequency is Drude's, unscreened. All electrons are taken to have one mean free path λ, which isn't calculated. Correlations that make electrons heavier are left out.", "These are the figures of the magnetic order that is given, and can change much with that order.", "The remaining notes are on the crystal's structure and ground state.", "r²SCAN puts the magnetic metals Cr, Fe and Co too low in energy beside many of their compounds, so one that has been made can seem unstable, most of all where that element is among its competing phases.", "r²SCAN can give a metal moments that are too large, or that the real one lacks, and can choose the wrong order."], "values": {"plasma_frequency_eV": 2.59, "rms_fermi_velocity_1e5_m_per_s": 5.82, "resistivity_times_mean_free_path_1e-16_ohm_m2": 45.9, "lowest_plasma_frequency_eV": 2.33, "highest_plasma_frequency_eV": 3.04, "resistivity_times_mean_free_path_along_best_axis_1e-16_ohm_m2": 29.7, "resistivity_times_mean_free_path_along_worst_axis_1e-16_ohm_m2": 63.3}, "structure": {"cell": {"a": 8.009, "c": 3.702}, "sites": [["Ca", "1a", 0, 0, 0], ["Fe", "2c", "1/3", "2/3", 0], ["Al", "3f", 0.5, 0, 0], ["Al", "6m", 0.2093, 0.4186, 0.5]], "relaxed_in": "r²SCAN", "starting_structure": "a calculated one from the Alexandria database"}, "ground_state": {"method": "r²SCAN", "program": "dft", "energy_above_hull_meV_per_atom": 19, "magnetic_order": "antiferromagnetic"}, "notes_on_the_results": {"notes": ["The plasma frequency is 2.33 eV in the ab plane and 3.04 along c, with a root mean square of 2.59. On their own k-mesh, these sums have 0.13 states per eV and atom at the Fermi level.", "The resistivity times λ is 63.3 × 10⁻¹⁶ Ω m² in the ab plane and 29.7 along c, with a harmonic mean of 45.9."]}, "run_times": {"this_property": ["r²SCAN single point with band energies, 5 runs (12 atoms, 504 k-points, spin-polarised): from 18 s (bands at 49 k-points) to 33 s (bands at 320 k-points) on 16 vCPUs (AMD EPYC), summing to 2.1 min.", "BoltzTraP2, band interpolation and Boltzmann transport, 3 runs (12 atoms, 10 bands): from 7 s (49 irreducible k-points) to 8 s (247 irreducible k-points) on 4 vCPUs (AMD EPYC), summing to 22 s.", "Together these used 35 vCPU-minutes."]}}